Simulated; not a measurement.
{"formula": "Mg6CdZnO8", "space_group": "P4/mmm", "property": "band gap under pressure", "method": {"name": "r²SCAN, from cells of slightly less and more volume with the shape and atoms relaxed, at 0 K", "program": "dft", "known_error": "In our tests of r²SCAN on nine mostly stiff crystals without moments, the gap's dE/d ln V was on average 1.0 eV from the measured one and its dE/dP 7 meV per GPa, though a soft crystal's error per GPa can be many times that."}, "notes": ["The remaining notes are on the crystal's structure and ground state.", "The gap of an oxide of Zn, Cd, In or tetravalent Sn in r²SCAN is often half the real one."], "structure": {"cell": {"a": 4.32, "c": 8.57}, "sites": [["Mg", "1a", 0, 0, 0], ["Mg", "1b", 0, 0, 0.5], ["Mg", "4i", 0, 0.5, 0.2565], ["Cd", "1c", 0.5, 0.5, 0], ["Zn", "1d", 0.5, 0.5, 0.5], ["O", "2e", 0, 0.5, 0.5], ["O", "2f", 0, 0.5, 0], ["O", "2g", 0, 0, 0.25], ["O", "2h", 0.5, 0.5, 0.2651]], "relaxed_in": "r²SCAN", "starting_structure": "a calculated one from the Materials Project"}, "values": {"gap_slope_with_pressure_meV_per_GPa": 21.4, "gap_slope_with_log_volume_eV": -3.53, "least_direct_gap_slope_with_log_volume_eV": null, "hydrostatic_bulk_modulus_GPa": 165}, "ground_state": {"method": "r²SCAN", "program": "dft", "energy_above_hull_meV_per_atom": 79, "band_gap_eV": 2.07, "magnetic_order": "none"}, "notes_on_the_results": {"notes": ["With 2% less and more volume (steps of 0.02 in ln V), and the shape and atoms relaxed, the pressure changes by +3.44 and −3.16 GPa, which is a bulk modulus of 165 GPa. Each 1% of volume changes a by 0.34% and c by 0.32%.", "The r²SCAN gap changes by +70 meV when squeezed and by −71 meV when stretched, so dE/d ln V is −3.53 eV and dE/dP is 21.4 meV per GPa.", "The least direct gap is given no slope, since the cell folds the bands of a smaller one."]}, "run_times": {"this_property": ["r²SCAN relaxation in a fixed cell, 5 runs (16 atoms, 216 k-points): from 7 s (1 step) to 10 s (5 steps) on 16 vCPUs (AMD EPYC), summing to 43 s.", "r²SCAN single point with band energies, 3 runs (16 atoms, 64 k-points): from 13 s to 14 s (both of those: bands at 24 k-points) on 4 vCPUs (AMD EPYC), summing to 41 s.", "Together these used 14 vCPU-minutes."]}}